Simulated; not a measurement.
{"formula": "Ca5Al2Si2N8", "space_group": "Pbcn", "property": "band gap", "method": {"name": "HSE06, without phonons or spin–orbit coupling, but for the values that name the coupling", "program": "dft"}, "structure": {"cell": {"a": 9.225, "b": 6.141, "c": 15.448}, "sites": [["Ca", "4c", 0, 0.1384, 0.25], ["Ca", "8d", 0.141, 0.1259, 0.5748], ["Ca", "8d", 0.1976, 0.1698, 0.8964], ["Al", "8d", 0.1451, 0.411, 0.737], ["Si", "8d", 0.0065, 0.4064, 0.4294], ["N", "8d", 0.0188, 0.4275, 0.8385], ["N", "8d", 0.0466, 0.1409, 0.4097], ["N", "8d", 0.1409, 0.4858, 0.0052], ["N", "8d", 0.2242, 0.1362, 0.7328]], "relaxed_in": "r²SCAN", "starting_structure": "a calculated one from the Materials Project"}, "values": {"band_gap_eV": 4.01, "gap_type": "direct", "valence_top_at": "Γ", "conduction_bottom_at": "Γ", "least_direct_gap_eV": 4.01, "band_gap_with_spin_orbit_eV": 4.01}, "ground_state": {"method": "r²SCAN", "program": "dft", "energy_above_hull_meV_per_atom": 0, "band_gap_eV": 3.21, "magnetic_order": "none"}, "notes_on_the_results": {"notes": ["Spin–orbit coupling doesn't change the gap in r²SCAN on this structure, and so is taken not to change HSE06's."], "on_the_method": {"known_error": "In our tests on crystals other than halides to which it gave 4 to 6 eV, HSE06 missed 14 measured band gaps by 0.4 eV on average, nearly always too narrow, and 28 edges of absorption by as much, either way."}}, "run_times": {"this_property": ["HSE06 single point with band energies (68 atoms, 8 k-points, bands at 4 k-points): 56 s on 32 vCPUs (AMD EPYC).", "r²SCAN+SOC single point with band energies (68 atoms, 12 k-points, with a search for the band edges over many further k-points): 74 s on 16 vCPUs (AMD EPYC).", "Together these used 50 vCPU-minutes.", "Of these, the runs added for a study of the band edges with spin–orbit coupling (methods run: r²SCAN+SOC) used 20 vCPU-minutes.", "A calculation may also rest on runs that weren't added for it."]}}